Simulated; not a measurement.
{"formula": "ThPt2Si2", "space_group": "P4/nmm", "property": "orbital make-up of the electronic states", "method": {"name": "r²SCAN, with Löwdin's projections of the states", "program": "our DFT code", "known_error": "In our tests on 61 crystals, our DFT code and VASP agreed within 0.05 eV on a centre and 1 point on a share nine times in ten, but another choice of orbitals often changes a share by 10 to 60% of itself, and typically moves a centre by 0.1 eV, or by 0.3 for an early metal's d and 0.7 for a metal's p."}, "notes": ["Our DFT code projects the states on free atoms' orbitals, made orthogonal by Löwdin's method, and our own script averages over energy, so counts and shares are approximate.", "A shell's centre is the mean energy of the middle 80% of its filled states, over all its element's atoms, and its marks are the means around their 10% and 90% points. Its count includes its share of the bonds, so a formally empty shell has one too.", "Energies are from the Fermi level, and states are counted down to −12 eV, or −17 for Th 6d and Si 3p. A shell may have gaps between its marks, so its centre is a mean and needn't be a level. Weight in a distant band can pull a mark far out, and the centre too.", "Densities of states are of both spins, and are converged to about 5%, except beside narrow peaks and in dips. Those at the Fermi level are averaged over about 0.1 eV, so beside a steep edge they take in its tail.", "The rest of the states lies in shells that aren't named, such as most elements' outer s, or in no orbital, as between the atoms. Most metals' empty p shells aren't projected on, so their neighbours' counts and shares take in part of that weight.", "The d shell of Th is wide enough to take in part of the neighbours' states, so its weight in the filled states and at the Fermi level can be too high.", "The f shell of Th is empty in the free atom, so its count is mixed in from other states, and its weight in the filled states and at the Fermi level depends much on the projection.", "These states are calculated without spin–orbit coupling, which would split Pt 5d, Th 5f and Th 6d."], "structure": {"origin_choice": 2, "cell": {"a": 4.277, "c": 9.801}, "sites": [["Th", "2c", 0.25, 0.25, 0.2499], ["Pt", "2a", 0.75, 0.25, 0], ["Pt", "2c", 0.25, 0.25, 0.6189], ["Si", "2b", 0.75, 0.25, 0.5], ["Si", "2c", 0.25, 0.25, 0.8684]], "relaxed_in": "r²SCAN", "starting_structure": "a calculated one from the Materials Project"}, "values": {"filled_shells": {"Th 6d": {"electrons_per_atom": 2.9, "centre_eV": -3.14, "lower_mark_eV": -8.4, "upper_mark_eV": -0.5}, "Th 5f": {"electrons_per_atom": 0.6, "centre_eV": -2.28, "lower_mark_eV": -6.1, "upper_mark_eV": -0.3}, "Pt 5d": {"electrons_per_atom": 8.9, "centre_eV": -4.55, "lower_mark_eV": -6.7, "upper_mark_eV": -2.2}, "Si 3p": {"electrons_per_atom": 2.8, "centre_eV": -4.18, "lower_mark_eV": -7.3, "upper_mark_eV": -0.9}}, "states_at_the_fermi_level_per_eV_per_atom": 0.29, "mean_states_per_eV_per_atom_in_ranges_from_the_fermi_level": {"−1.5 to 0 eV": 0.5, "−0.3 to 0 eV": 0.35, "0 to 0.3 eV": 0.3, "0 to 1.5 eV": 0.31}, "shares_at_the_fermi_level_percent": {"Si 3p": 27, "Pt 5d": 26, "Th 6d": 20, "Th 5f": 13, "the rest": 13}, "states_at_the_fermi_level_per_eV_per_atom_of_its_element": {"Th 6d": 0.3, "Th 5f": 0.19, "Pt 5d": 0.19, "Si 3p": 0.2}}, "ground_state": {"method": "r²SCAN", "program": "our DFT code", "energy_above_hull_meV_per_atom": 0, "magnetic_order": "none"}, "notes_on_the_results": {"notes": ["Within 1.5 eV of the Fermi level the density of states, per eV and atom and averaged over about 0.1 eV, is highest (0.68) at −0.55 eV. Within 1.5 eV of the Fermi level it is lowest (0.27) at +1.05 eV."]}, "run_times": {"this_property": ["Our DFT code, r²SCAN single point with density of states (10 atoms, 256 k-points, 1,575-point k-mesh for the density of states): 13 s on 16 vCPUs (AMD EPYC)."]}}